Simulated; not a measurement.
{"formula": "Al4(PO4)3(OH)3", "space_group": "C2/c", "property": "orbital make-up of the electronic states", "method": {"name": "r²SCAN, with Löwdin's projections of the states", "program": "our DFT code", "known_error": "In our tests on 61 crystals, our DFT code and VASP agreed within 0.05 eV on a centre and 1 point on a share nine times in ten, but another choice of orbitals often changes a share by 10 to 60% of itself, and typically moves a centre by 0.1 eV, or by 0.3 for an early metal's d and 0.7 for a metal's p."}, "notes": ["Our DFT code projects the states on free atoms' orbitals, made orthogonal by Löwdin's method, and our own script averages over energy, so counts and shares are approximate.", "A shell's centre is the mean energy of the middle 80% of its filled states, over all its element's atoms, and its marks are the means around their 10% and 90% points. Its count includes its share of the bonds, so a formally empty shell has one too.", "What a shell has below the lowest energy that is counted, as in the 2s bands of N, O and F, is left out, so its count can be short.", "Energies are from the valence-band top, and states are counted down to −12 eV. A shell may have gaps between its marks, so its centre is a mean and needn't be a level. Weight in a distant band can pull a mark far out, and the centre too.", "The shares of the highest filled and the lowest empty state are means over any states that are degenerate with them. Those within 0.3 eV can differ, since a flatter band nearby can outweigh that state.", "The remaining notes are on the crystal's structure and ground state.", "The gap in r²SCAN is typically 20 to 30% too narrow, by our tests."], "caution": "Some of these results are doubtful; see the notes after them.", "structure": {"cell": {"a": 18.992, "b": 7.173, "c": 7.157, "beta": 101.81}, "sites": [["Al", "8f", 0.076, 0.2291, 0.159], ["Al", "8f", 0.1676, 0.4943, 0.8477], ["H", "4e", 0, 0.0033, 0.25], ["H", "8f", 0.2018, 0.293, 0.1084], ["P", "4e", 0, 0.6175, 0.25], ["P", "8f", 0.1686, 0.1336, 0.5885], ["O", "4e", 0, 0.1381, 0.25], ["O", "8f", 0.0213, 0.262, 0.9237], ["O", "8f", 0.0645, 0.4886, 0.2381], ["O", "8f", 0.1117, 0.0082, 0.1058], ["O", "8f", 0.1414, 0.2559, 0.4068], ["O", "8f", 0.1613, 0.3791, 0.0924], ["O", "8f", 0.1827, 0.2659, 0.7586], ["O", "8f", 0.2378, 0.0376, 0.5674]], "relaxed_in": "r²SCAN", "starting_structure": "a measured one from the Crystallography Open Database"}, "values": {"filled_shells": {"Al 3p": {"electrons_per_atom": 0.7, "centre_eV": -4.97, "lower_mark_eV": -8.1, "upper_mark_eV": -2.4}, "H 1s": {"electrons_per_atom": 0.3, "centre_eV": -5.8, "lower_mark_eV": -7.1, "upper_mark_eV": -3.9}, "P 3p": {"electrons_per_atom": 1.1, "centre_eV": -5.38, "lower_mark_eV": -7.2, "upper_mark_eV": -2.3}, "O 2p": {"electrons_per_atom": 5.1, "centre_eV": -3.11, "lower_mark_eV": -7.0, "upper_mark_eV": -0.5}}, "shares_within_0.3_eV_of_the_valence_band_top_percent": {"O 2p": 98, "the rest": 1}, "shares_within_0.3_eV_of_the_conduction_band_bottom_percent": {"H 1s": 15, "Al 3p": 4, "O 2p": 3, "the rest": 77}, "shares_of_the_highest_filled_state_percent": {"O 2p": 99, "the rest": 1}, "shares_of_the_lowest_empty_state_percent": {"H 1s": 16, "O 2p": 1, "the rest": 82}}, "ground_state": {"method": "r²SCAN", "program": "our DFT code", "energy_above_hull_meV_per_atom": 0, "magnetic_order": "none"}, "notes_on_the_results": {"notes": ["The rest of the states lies in shells that aren't named, such as most elements' outer s, or in no orbital, as between the atoms. At the conduction-band bottom it is so large that the named shells are a poor description."]}, "run_times": {"this_property": ["Our DFT code, r²SCAN single point with density of states (50 atoms, 4×4×4 k-mesh, 648-point k-mesh for the density of states): 91 s on 16 vCPUs (AMD EPYC)."]}}